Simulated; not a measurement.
{"material": "amorphous SiO₂/largely crystalline HfO₂ with an oxide layer of 50% B and 50% Sc", "family": "dipole layers between amorphous silica and largely crystalline hafnia", "design": {"dopant": "B", "codopant": "Sc", "share": 50}, "added_cations_1e14_per_cm2": {"B": 3.63, "Sc": 3.63}, "method": "Learned potentials made this structure. NEP89 quenched the two films, and PET-MAD relaxed them, and then, with every mass set to 25 u, melted the middle of the stack at 5000 K, held it at 3200 K for 4.5 ps, cooled it to 1400 K in 9 ps and then to 100 K, and relaxed it. r²SCAN at 500 eV (PAW, Γ point, dipole correction) then relaxed it for up to 12 steps, towards 0.12 eV/Å. Atoms tagged 0 stayed where the potentials put them, and those tagged 2 moved as one body. The undoped stacks' and crystalline oxides' values were calculated beforehand in the DFT code, with the same PAW files. A threshold shift is the vacuum step of a blank, which is the same stack with a layer of HfO₂, less this stack's.", "check_against_measurements": "This method missed its check: for six elements, differences between mean shifts were 0.32 V off, where 0.25 was allowed and predicting no change gives 0.44. That supports a large change's direction, and not its size. The other quantities are unchecked. No measured shift was compared for B. Measured with Sc alone, in other stacks: −0.05 V for a whole film of its oxide, with fixed charge taken out (Adachi et al., ECS Transactions 11(4), 157, 2007).", "limits": "There is no silicon channel, gate metal or fixed charge, and the layer was put at the interface by hand. The potentials have no explicit long-range electrostatics. PET-MAD's energies favour large dipoles more than r²SCAN's do, so it probably exaggerates differences between layers. The slab's free faces can set its gap. The melt's height is fixed by an assumed volume for each oxide, which the added thickness mostly repeats.", "note": "This is one small glass. Its step scatters from glass to glass by 0.6 to 1.2 V, depending on the layer, so only the mean of many is a prediction. A state's shares are as the DFT code divides it among the atoms, and another division would give other shares.", "zero_of_the_shifts": "The blank only adds HfO₂ to HfO₂, which should shift nothing, yet its vacuum step lies 0.26 ± 0.05 V from that of the stack with no layer, for an unknown cause. So the zero of these shifts is unsure by about that much, and those from the blank were mostly more negative than the measured ones. This layer's mean shift is negative from the blank and positive from the stack with no layer, so the calculation doesn't show which way it moves a threshold.", "threshold_shift_of_all_cells_V": {"mean": -0.208, "standard_error": 0.075, "cells": 126, "mean_from_the_stack_with_no_layer": 0.061}, "r2SCAN": {"vacuum_step_hafnia_less_silica_eV": -1.766, "slab_gap_eV": 3.986, "highest_filled_state_shares": {"O": 0.93, "Si": 0.01, "Hf": 0.01, "B": 0.02, "Sc": 0.03}, "lowest_empty_state_shares": {"O": 0.4, "Si": 0.0, "Hf": 0.6, "B": 0.0, "Sc": 0.0}, "threshold_shift_V": 0.148, "largest_force_left_eV_per_angstrom": 0.626, "dopants": {"B": {"effective_coordination_number": 2.7, "oxygen_bond_angstrom": 1.346, "share_of_its_oxygens_on_Si": 0.3, "share_of_its_oxygens_on_Hf": 0.3}, "Sc": {"effective_coordination_number": 4.69, "oxygen_bond_angstrom": 2.072, "share_of_its_oxygens_on_Si": 0.47, "share_of_its_oxygens_on_Hf": 0.4}}, "Si_O_Si_bridges": 42, "oxygens_on_one_Si": 12, "O_O_bonds": 0}, "structure_from_the_learned_potentials": {"cell_angstrom": [10.5, 10.5, 29.0], "elements": "O O O O O O Si Si O Si Si O Si Si O O O Si O O O O O Si O Si O O O O O O Si O O Si Si Si O Si O O O O Si O O O Si O O Si Si Si O Si O O O Si O Si O O O Si O O O Si O O O Hf O Hf O O Hf O O O O O Hf Hf O O O O O O Hf O Hf O O O O Hf O O O O O O Hf Hf Hf Hf O O Hf O O O Hf Hf O O O Hf O O O Hf Hf Hf O Hf O O O Hf Hf O O Hf O O O O O Hf O B Sc O O O B O O O B O B O O Sc Sc O Sc O", "tags": "01001011010111000000111110000110010111011001010100001110001000111111111121122112221212221211211211112221111212112222212221212222212112111211211111111111111111111111", "positions_angstrom": [[6.141, 8.973, 7.52], [10.244, 3.726, 12.37], [9.391, 1.949, 9.28], [10.166, 5.298, 6.474], [1.13, 7.823, 10.07], [6.963, 2.756, 8.632], [8.328, 3.216, 9.432], [3.304, 2.391, 12.824], [1.742, 6.793, 5.702], [4.556, 8.975, 10.761], [8.683, 5.002, 7.08], [8.522, 0.11, 11.318], [8.634, 4.029, 12.445], [3.101, 9.838, 13.348], [5.403, 3.307, 6.675], [3.148, 7.397, 7.879], [1.824, 9.548, 8.203], [3.17, 6.574, 6.474], [3.683, 3.306, 8.652], [4.172, 9.455, 9.269], [5.864, 9.818, 11.28], [0.015, 4.493, 16.011], [9.352, 6.862, 10.6], [3.366, 3.615, 10.231], [4.76, 7.381, 10.531], [0.199, 6.823, 6.224], [8.494, 9.266, 6.796], [4.538, 7.1, 5.746], [6.724, 8.22, 5.225], [3.716, 2.391, 11.241], [5.157, 5.17, 18.112], [7.877, 6.436, 6.859], [0.592, 8.653, 8.79], [1.782, 3.963, 10.493], [10.077, 9.801, 9.273], [9.006, 0.39, 9.769], [0.255, 7.313, 11.341], [7.308, 9.714, 12.019], [7.638, 0.006, 9.034], [7.989, 6.683, 11.452], [1.827, 9.225, 14.137], [3.407, 5.007, 6.726], [8.854, 4.558, 8.653], [1.019, 6.003, 12.002], [5.357, 8.448, 6.163], [8.386, 5.62, 12.602], [4.016, 9.436, 6.505], [3.002, 0.966, 16.042], [8.147, 7.855, 6.014], [7.968, 3.675, 6.394], [6.979, 1.038, 6.687], [7.304, 10.127, 7.508], [4.698, 8.364, 15.399], [5.299, 5.928, 10.095], [0.694, 10.068, 16.584], [4.506, 4.257, 7.641], [0.11, 7.644, 7.626], [5.345, 5.358, 8.555], [7.56, 8.111, 12.064], [3.329, 9.028, 7.953], [9.567, 7.525, 5.246], [6.842, 2.643, 7.022], [8.06, 3.459, 11.016], [0.372, 1.705, 15.329], [3.393, 9.209, 11.868], [1.446, 1.03, 16.389], [4.283, 4.859, 10.786], [4.414, 2.72, 13.921], [6.842, 5.98, 10.556], [1.168, 4.393, 11.952], [10.42, 8.459, 12.39], [2.305, 3.763, 13.01], [10.369, 3.574, 23.774], [3.625, 9.213, 18.516], [1.087, 7.527, 17.78], [10.368, 10.265, 22.248], [5.118, 9.146, 21.961], [6.869, 5.567, 20.091], [5.002, 6.43, 19.704], [5.117, 6.424, 21.762], [5.118, 3.895, 21.952], [6.866, 3.575, 23.771], [3.288, 2.444, 19.591], [8.618, 9.15, 21.955], [5.203, 1.353, 19.57], [6.868, 5.013, 22.242], [10.37, 6.381, 23.713], [10.366, 1.131, 23.725], [7.108, 2.557, 19.333], [1.617, 9.145, 21.956], [10.366, 5.148, 20.03], [3.368, 5.164, 20.049], [1.617, 7.672, 23.345], [3.618, 0.031, 20.16], [3.456, 3.924, 18.171], [8.619, 3.9, 21.959], [7.36, 10.224, 13.555], [1.751, 9.991, 18.724], [10.377, 7.692, 19.93], [6.879, 9.234, 17.817], [5.125, 1.174, 21.764], [8.618, 6.427, 21.759], [3.365, 8.821, 23.775], [6.863, 0.056, 20.103], [3.217, 7.617, 19.637], [8.617, 10.384, 18.052], [6.773, 3.932, 17.829], [1.618, 2.426, 23.35], [8.74, 6.365, 19.625], [5.117, 7.674, 23.348], [7.925, 3.408, 13.776], [8.606, 4.846, 18.149], [10.37, 5.011, 22.242], [3.368, 6.378, 23.717], [1.622, 6.422, 21.759], [10.366, 8.822, 23.772], [3.368, 10.259, 22.247], [10.321, 9.096, 18.395], [6.867, 6.381, 23.716], [6.868, 8.823, 23.774], [8.619, 1.179, 21.764], [1.599, 1.255, 19.654], [1.62, 3.893, 21.955], [8.368, 7.869, 18.333], [3.369, 3.572, 23.772], [3.369, 5.011, 22.242], [8.617, 7.677, 23.344], [5.119, 2.427, 23.346], [3.37, 1.13, 23.716], [8.595, 1.178, 19.627], [1.614, 1.172, 21.767], [5.575, 8.133, 18.886], [4.415, 9.537, 14.274], [6.868, 10.265, 22.249], [10.35, 3.736, 18.016], [10.27, 10.434, 20.097], [6.791, 3.65, 15.898], [8.618, 2.427, 23.351], [6.154, 8.588, 16.113], [10.273, 2.434, 19.6], [6.872, 1.132, 23.724], [1.84, 5.98, 15.127], [5.191, 0.015, 18.05], [1.502, 6.456, 19.523], [1.39, 2.093, 17.698], [9.548, 1.654, 15.808], [4.069, 4.972, 14.536], [2.713, 0.914, 13.107], [5.985, 4.838, 14.046], [8.801, 0.734, 15.048], [7.435, 0.517, 14.701], [10.16, 8.083, 15.277], [6.421, 0.925, 15.442], [1.61, 4.824, 18.174], [0.922, 5.227, 15.562], [4.388, 6.914, 14.808], [6.892, 4.005, 14.536], [3.532, 8.572, 16.593], [9.186, 2.346, 16.926], [10.243, 9.472, 14.053], [1.523, 8.014, 15.822], [3.635, 3.898, 16.174], [4.715, 1.956, 15.795], [5.112, 2.592, 17.85]]}, "structure_after_r2SCAN": {"cell_angstrom": [10.5, 10.5, 29.0], "elements": "O O O O O O Si Si O Si Si O Si Si O O O Si O O O O O Si O Si O O O O O O Si O O Si Si Si O Si O O O O Si O O O Si O O Si Si Si O Si O O O Si O Si O O O Si O O O Si O O O Hf O Hf O O Hf O O O O O Hf Hf O O O O O O Hf O Hf O O O O Hf O O O O O O Hf Hf Hf Hf O O Hf O O O Hf Hf O O O Hf O O O Hf Hf Hf O Hf O O O Hf Hf O O Hf O O O O O Hf O B Sc O O O B O O O B O B O O Sc Sc O Sc O", "tags": "01001011010111000000111110000110010111011001010100001110001000111111111121122112221212221211211211112221111212112222212221212222212112111211211111111111111111111111", "positions_angstrom": [[6.141, 8.973, 7.52], [10.34, 3.678, 12.308], [9.391, 1.949, 9.28], [10.166, 5.298, 6.474], [1.127, 7.862, 10.11], [6.963, 2.756, 8.632], [8.336, 3.209, 9.416], [3.382, 2.176, 12.667], [1.742, 6.793, 5.702], [4.645, 8.889, 10.689], [8.683, 5.002, 7.08], [8.557, 0.077, 11.296], [8.731, 3.969, 12.405], [3.252, 9.65, 13.216], [5.403, 3.307, 6.675], [3.148, 7.397, 7.879], [1.824, 9.548, 8.203], [3.17, 6.574, 6.474], [3.683, 3.306, 8.652], [4.172, 9.455, 9.269], [5.926, 9.753, 11.221], [-0.001, 4.185, 15.828], [9.473, 6.702, 10.609], [3.411, 3.565, 10.212], [4.911, 7.315, 10.454], [0.199, 6.823, 6.224], [8.494, 9.266, 6.796], [4.538, 7.1, 5.746], [6.724, 8.22, 5.225], [3.706, 2.23, 11.078], [5.266, 4.69, 17.787], [7.877, 6.436, 6.859], [0.592, 8.653, 8.79], [1.838, 3.952, 10.435], [10.077, 9.801, 9.273], [9.014, 0.394, 9.756], [0.333, 7.229, 11.383], [7.384, 9.605, 11.934], [7.638, 0.006, 9.034], [8.084, 6.545, 11.416], [2.08, 8.899, 14.053], [3.407, 5.007, 6.726], [8.854, 4.558, 8.653], [1.175, 5.936, 12.001], [5.357, 8.448, 6.163], [8.484, 5.557, 12.642], [4.016, 9.436, 6.505], [3.203, 0.762, 15.644], [8.147, 7.855, 6.014], [7.968, 3.675, 6.394], [6.979, 1.038, 6.687], [7.304, 10.127, 7.508], [4.92, 8.124, 15.06], [5.386, 5.827, 10.109], [0.789, 10.044, 16.226], [4.506, 4.257, 7.641], [0.11, 7.644, 7.626], [5.345, 5.358, 8.555], [7.623, 8.007, 11.885], [3.329, 9.028, 7.953], [9.567, 7.525, 5.246], [6.842, 2.643, 7.022], [8.106, 3.43, 11.001], [0.563, 1.648, 15.067], [3.43, 9.017, 11.744], [1.676, 0.903, 16.038], [4.371, 4.759, 10.83], [4.632, 2.509, 13.612], [6.928, 5.795, 10.568], [1.27, 4.319, 11.914], [10.446, 8.24, 12.563], [2.405, 3.558, 12.91], [10.583, 2.986, 23.394], [3.72, 8.625, 18.241], [1.928, 7.21, 17.499], [10.582, 9.676, 21.869], [5.332, 8.558, 21.582], [7.05, 4.942, 19.681], [5.189, 5.921, 19.356], [5.331, 5.836, 21.383], [5.332, 3.307, 21.573], [7.08, 2.987, 23.392], [3.498, 1.905, 19.323], [8.832, 8.562, 21.576], [5.384, 0.801, 19.213], [7.082, 4.425, 21.863], [10.584, 5.792, 23.334], [10.58, 0.543, 23.346], [7.282, 1.976, 19.065], [1.831, 8.557, 21.577], [10.596, 4.625, 19.667], [3.556, 4.61, 19.696], [1.831, 7.084, 22.966], [3.766, -0.534, 19.815], [3.588, 3.392, 17.883], [8.833, 3.312, 21.58], [7.406, 9.984, 13.487], [1.918, 9.599, 18.268], [10.62, 7.146, 19.264], [7.032, 8.764, 17.527], [5.34, 0.586, 21.385], [8.832, 5.839, 21.38], [3.579, 8.232, 23.396], [7.11, -0.568, 19.668], [3.47, 7.118, 19.562], [8.848, 9.808, 17.602], [6.93, 3.507, 17.736], [1.832, 1.838, 22.971], [8.93, 5.888, 19.248], [5.331, 7.086, 22.969], [8.07, 3.269, 13.706], [8.797, 4.387, 17.864], [10.584, 4.423, 21.863], [3.582, 5.79, 23.338], [1.836, 5.834, 21.38], [10.58, 8.234, 23.393], [3.582, 9.671, 21.868], [10.627, 8.587, 17.714], [7.081, 5.793, 23.337], [7.082, 8.235, 23.395], [8.833, 0.591, 21.385], [1.782, 0.753, 19.32], [1.834, 3.304, 21.576], [8.404, 7.323, 18.01], [3.583, 2.984, 23.393], [3.583, 4.422, 21.863], [8.831, 7.089, 22.965], [5.333, 1.839, 22.967], [3.584, 0.542, 23.338], [8.842, 0.589, 19.189], [1.828, 0.584, 21.388], [5.683, 7.578, 18.458], [4.67, 9.348, 13.986], [7.082, 9.677, 21.87], [10.564, 3.355, 17.854], [10.472, 9.894, 19.716], [6.935, 3.334, 15.786], [8.832, 1.838, 22.972], [6.392, 8.161, 15.725], [10.498, 1.912, 19.296], [7.086, 0.544, 23.345], [1.926, 5.434, 14.834], [5.303, -0.512, 17.746], [1.791, 5.987, 19.197], [1.716, 1.861, 17.417], [9.787, 1.384, 15.596], [4.203, 4.645, 14.29], [2.8, 0.705, 12.982], [6.141, 4.699, 14.049], [9.054, 0.505, 14.762], [7.645, 0.264, 14.587], [10.584, 7.851, 15.687], [6.705, 0.639, 15.436], [1.812, 4.463, 17.797], [0.967, 4.781, 15.334], [4.252, 6.739, 14.511], [7.044, 3.816, 14.49], [3.802, 8.391, 16.234], [9.412, 1.888, 16.809], [10.552, 9.236, 14.293], [2.164, 7.397, 15.48], [3.839, 3.538, 15.882], [4.969, 1.681, 15.504], [5.278, 2.133, 17.576]]}, "run_times": ["melt and quench of 2 cells with the learned potential PET-MAD, 64 runs (164 atoms): 2,344 to 6,112 s each on 4 vCPUs (AMD EPYC, Intel Xeon).", "r²SCAN relaxation, 128 runs (164 atoms): 100 to 1,274 s each on 16 vCPUs (AMD EPYC, Intel Xeon).", "HSE06 single point, 4 runs (164 atoms): 484 to 896 s each on 16 vCPUs (AMD EPYC, Intel Xeon)."]}